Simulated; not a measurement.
{"formula": "Na3LiCrSbO6", "space_group": "C2", "property": "band gap", "method": {"name": "HSE06, without phonons or spin–orbit coupling, but for the values that name the coupling", "program": "dft", "known_error": "In our tests on 44 magnetic insulators of 3d metals, HSE06 missed the measured gap, mostly an edge of absorption, by 0.7 eV on average, and was usually too wide."}, "notes": ["Whether the gap is direct is judged in the zone of the magnetic cell, which is twice as large as the crystal's primitive cell and folds its bands.", "Excitations within a partly filled d shell can absorb light far below this gap.", "That is with the moments along c, and is only an estimate, since a magnet's band edges may be other states in the two methods.", "The remaining notes are on the crystal's structure and ground state.", "r²SCAN+U can choose the wrong magnetic order, or give one to a crystal that really has none."], "values": {"band_gap_eV": 4.46, "gap_type": "indirect", "least_direct_gap_eV": 4.5, "band_gap_with_spin_orbit_eV": 4.46, "sizes_of_the_largest_moments_within_atomic_spheres_μB": {"Cr": 2.5}}, "structure": {"cell": {"a": 5.267, "b": 9.122, "c": 5.613, "beta": 108.19}, "sites": [["Na", "2a", 0, 0, 0], ["Na", "2a", 0, 0.3152, 0], ["Na", "2a", 0, 0.6654, 0], ["Li", "2b", 0, 0.1591, 0.5], ["Cr", "2b", 0, 0.8268, 0.5], ["Sb", "2b", 0, 0.4925, 0.5], ["O", "4c", 0.2123, 0.6581, 0.7031], ["O", "4c", 0.2443, 0.3385, 0.7043], ["O", "4c", 0.249, 0.982, 0.7045]], "relaxed_in": "r²SCAN+U (U = 1 eV on Cr)", "starting_structure": "a calculated one from the Open Quantum Materials Database"}, "ground_state": {"method": "r²SCAN+U", "program": "dft", "energy_above_hull_meV_per_atom": 0, "band_gap_eV": 3.23, "band_gap_with_spin_orbit_eV": 3.23, "magnetic_order": "antiferromagnetic"}, "notes_on_the_results": {"notes": ["Spin–orbit coupling doesn't change the gap in r²SCAN+U on this structure, and so is taken not to change HSE06's."]}, "run_times": {"this_property": ["HSE06 single point with band energies (24 atoms, 24 k-points, bands at 4 k-points, spin-polarised): 90 s on 16 vCPUs (Intel Xeon)."]}}